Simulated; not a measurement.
{"fragment": "CHCHCC", "formula": "C4H2", "face": "CoAl(110)", "about": "Part of a network of reactions for the thermal atomic layer deposition of CoAl on itself. The slab was cut from the crystal at rev-vdW-DF2's lattice (a = 2.839 Å), and is 6.2 Å thick, with its lowest 50% of atoms held and Al and Co outermost. It's the face that NiAl and RhAl have lowest in rev-vdW-DF2, and its surface energy is 5% above that of CoAl's own lowest, (210), at the middle of the film's range of chemical potentials. In rev-vdW-DF2's tests of this slab with Cl, CO and an adatom, a finer k-mesh than the energies' moved an energy of adsorption by up to 0.02 eV (0.8%), a wider cell (where the site was the same) by 0.006 eV (0.3%), and more held layers by 0.04 eV (1.9%), where the percentages are of those energies' mean size. The clean slab has no moment in rev-vdW-DF2, but r²SCAN+rVV10 has a magnetic state that is 41 meV an atom lower, which isn't used.", "method": "Plane-wave PAW DFT. rev-vdW-DF2 made the structures and vibrations, from starts that learned potentials proposed, and r²SCAN+rVV10, optB88-vdW and RPBE are single points on those structures. optB88-vdW is close kin to rev-vdW-DF2, so their agreement shows little, and RPBE has no dispersion, so it binds large fragments too weakly. A star marks what is adsorbed. Each fragment is alone in its cell on a clean face, where a film that grows is crowded and rough. Energies are electronic, with no zero-point energy unless they say so. The slab is Al32Co32, with its lowest 32 atoms held, in a cell of 0.91 nm² by 22.5 Å, with a dipole correction. Its k-mesh is 2×2 shifted for structures and 3×3 shifted for energies, which are extrapolated from a Gaussian smearing of 0.2 eV. Each energy had a search for lower electronic states. rev-vdW-DF2's also tested for a magnet, and the other methods have spin only where it found one. Free molecules and solids were relaxed in rev-vdW-DF2 too, in cells and meshes of their own, and each method has one cutoff for them and the slab. Atoms count as bonded within 1.22 times the sum of their covalent radii plus 0.1 Å, and hollows of different stacking aren't told apart. Wavenumbers are with the slab held still, so by the reduced mass the stretch of a bond to one of its atoms is too low, by up to about half where that atom is much the lighter.", "search": "The learned potential PET-MAD relaxed 112 starts, which were made by docking it at random sites. It then tried 64 changes to the lowest. Another learned potential relaxed 144 more starts. DFT relaxed 5 of the proposed structures.", "known_errors": ["Against 9 binding energies of H, O and small molecules on Ru, Rh and Ir, derived from measurements, the mean absolute error was 0.33 eV (29% of the mean size) in rev-vdW-DF2, 0.49 (43%) in r²SCAN+rVV10, 0.33 (29%) in optB88-vdW and 0.29 (25%) in RPBE. In rev-vdW-DF2, all of them were too strong. RPBE's error is mostly that of NH₃ and two alkanes, which it binds too weakly or not at all. In rev-vdW-DF2, 7 differences between them of over 0.2 eV (0.61 on average) were 25% off, and 100% had the right sign. So rev-vdW-DF2 missed our pass mark (0.2 eV and 25%, with differences under 50% off and 85% right in sign). Trends between faces are barely tested. No measured case had a halogen, a precursor or a large ligand, or was on Mo or a compound.", "A random 75 early fragments were searched again, about three times as hard and from another seed. In rev-vdW-DF2 that found a state over 0.1 eV lower (3% of a mean formation energy) in 6 of them, by at most 0.8 eV. The larger ones among them had had about 50 to 65 starts on PET-MAD, where later ones have 112."], "first_starts_that_became_something_else_on_PET-MAD": {"CCHCHC*": 1, "cyclo[CCCHCH]*": 1}, "formation_energy_eV": {"reaction": "4 CH4(g) → CHCHCC* + 7 H2(g)", "rev-vdW-DF2": 4.84, "r²SCAN+rVV10": 5.28, "optB88-vdW": 4.89, "RPBE": 6.08, "range": "1.24 eV, 24% of their mean size (0.44 eV without RPBE)", "signs": "agree"}, "in_rev-vdW-DF2": {"bonded": "C to 1 Al and 2 Co; C to 1 Co; C to 1 Al and 1 Co", "bonds_to_the_slab_Å": {"C1–Co(s)": [1.85, 2.03], "C1–Al(s)": [2.19], "C2–Co(s)": [1.96], "C5–Co(s)": [1.93], "C5–Al(s)": [2.37]}, "own_bonds_Å": {"C1–C2": 1.32, "C2–C3": 1.41, "C3–H4": 1.1, "C3–C5": 1.4, "C5–H6": 1.1}, "bader_charge_e": -1.5, "bader_charges_e": {"C1": -0.71, "C2": -0.41, "C3": -0.01, "H4": 0.05, "C5": -0.44, "H6": 0.02}, "work_function_eV": {"clean": 5.0, "with_it": 4.71}, "d_band_centre_of_the_bonded_atoms_when_clean_eV": -0.72, "largest_move_of_a_slab_atom_Å": 0.18, "wavenumbers_cm-1": "100 204 232 317 371 394 432 485 647 740 894 932 1121 1241 1343 1649 2969 3016", "poses_and_their_eV_above_it_on_the_structures_mesh": [["C to 1 Al and 2 Co; C to 1 Co; C to 1 Al and 1 Co", 0.0], ["C to 1 Al and 2 Co; C to 1 Al and 1 Co (×2)", 0.13], ["C to 1 Al and 2 Co; C to 1 Al and 1 Co (×2); C to 1 Al", 0.16], ["C to 1 Al and 2 Co (×2); C to 2 Al and 1 Co; C to 1 Al and 1 Co", 0.22], ["C to 2 Al and 1 Co (×2); C to 1 Co; C to 1 Al and 2 Co", 0.28]], "structure_Å": "C1 0.00 0.00 1.19; C2 -0.87 -0.91 1.61; C3 -1.75 -1.72 2.35; H4 -1.96 -1.48 3.40; C5 -2.37 -2.81 1.72; H6 -3.05 -3.35 2.39; Al(s) -1.49 1.07 -0.01; Co(s) 0.99 0.91 -0.08; Co(s) -0.48 -1.35 -0.26; Al(s) -3.08 -1.29 0.04; Co(s) -2.17 -3.54 -0.06"}, "run_times": ["a search for a fragment's poses with the learned potential PET-MAD (70 atoms): 477 s on 16 vCPUs (AMD EPYC).", "relaxations with a learned potential, and not DFT (70 atoms): 17 s on one shared H100.", "rev-vdW-DF2 relaxation of a slab, 6 runs (64 to 70 atoms): 17 to 93 s each on 16 vCPUs (AMD EPYC).", "rev-vdW-DF2 single point on a slab, with a search for lower electronic states, 3 runs (64 to 70 atoms): 11 to 505 s each on 16 vCPUs (AMD EPYC).", "r²SCAN+rVV10 single point on a slab, with a search for lower electronic states, 2 runs (64 to 70 atoms): 62 to 109 s each on 16 vCPUs (AMD EPYC).", "optB88-vdW single point on a slab, with a search for lower electronic states, 2 runs (64 to 70 atoms): 23 to 45 s each on 16 vCPUs (AMD EPYC).", "RPBE single point on a slab, with a search for lower electronic states, 2 runs (64 to 70 atoms): 15 to 43 s each on 16 vCPUs (AMD EPYC).", "rev-vdW-DF2 force constants of an adsorbate by finite differences in the DFT code (70 atoms): 371 s on 16 vCPUs (AMD EPYC)."]}